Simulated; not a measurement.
{"material": "amorphous Be₀.₅Si₀.₅O₁.₂₉N₀.₁₄ on Si", "family": "amorphous insulators on silicon, germanium and other cubic channels", "design": {"channel": "Si", "host": "Be", "guest": "Si", "share": 0.5, "nitrogen": 0.1}, "what": "one cell of amorphous Be₀.₅Si₀.₅O₁.₂₉N₀.₁₄", "formula": "Be27N8O69Si27", "method": "Quenched from the melt with the learned potential PET-MAD, which also gave the vibrations, and relaxed with its cell in r²SCAN (our DFT code). The gap with vibrations is from one snapshot, so its difference from the gap at rest is noisy. A gap is at Γ. It passes over one filled level for every 20 anions, and up to as many empty ones that are spread over fewer than ten atoms. The optical permittivity is from r²SCAN in VASP.", "check_against_measurements": {"summary": "This method failed its check, against internal photoemission from one group on 12 channels and photoemission from seven groups on silicon. Between channels, a change in the insulator's conduction edge over the channel's valence edge was 0.68 eV off (root mean square), where 0.5 was allowed and predicting no change gives 0.70. A change of insulator was 0.69 eV off for electrons, against 0.64, and 0.87 for holes, against 0.92. Without silica, both were about twice as far off as predicting no change. Against internal photoemission, the conduction edges of insulators other than silica lay 0.5 eV too low on silicon, on average, and 0.5 eV too high on germanium. Barriers for holes were 0.7 eV too high on average, and Al₂O₃'s and HfO₂'s on silicon 0.9 to 2.3 eV too high. Nine of the alloy channels weren't compared, SiGe among them. The channel's gap, which the barrier for electrons subtracts, is unchecked, as are the density, the permittivity and the bonds.", "properties": {}}, "caveats": ["By our own rule, a cell is partly crystallised if its cations' strongest Bragg peak is over half a perfect crystal's. Glassy ones have 0.15 to 0.4 of it, and some lie between.", "The hybrid's gaps of these glasses can miss those of real films by about 2 eV either way. Silica's is 9.9 eV against a measured 8.9 (Afanas'ev and Stesmans, 2000)."], "quench_ps": 14.1, "partly_crystallised": false, "density_g_cm3": 2.29, "optical_permittivity_zz": 2.434, "gap_ev": {"r2scan": 4.984, "hse06": 6.095, "dielectric_dependent_pbe0": 8.463, "dielectric_dependent_pbe0_with_vibrations": 8.376}, "cations": {"Be": {"anions_around": 3.37, "median_bond_angstrom": 1.591}, "Si": {"anions_around": 4.0, "median_bond_angstrom": 1.641}}, "largest_force_left_ev_angstrom": 0.05, "structure_from_learned_potential": {"lattice_angstrom": [[11.759, 0.0, 0.0], [0.0, 11.759, 0.0], [0.0, 0.0, 11.759]], "sites_fractional": [["O", 0.6859, 0.9647, 0.3035], ["Be", 0.9273, 0.0722, 0.1985], ["Be", 0.3953, 0.2657, 0.9273], ["O", 0.0701, 0.6013, 0.0272], ["O", 0.5602, 0.0246, 0.5862], ["O", 0.2887, 0.0927, 0.2342], ["O", 0.9199, 0.764, 0.0116], ["O", 0.2186, 0.5241, 0.3314], ["Be", 0.3035, 0.6338, 0.3036], ["O", 0.0669, 0.0647, 0.168], ["Be", 0.1183, 0.4268, 0.5494], ["O", 0.9782, 0.4966, 0.8567], ["N", 0.3351, 0.6905, 0.4345], ["Si", 0.2301, 0.6787, 0.7864], ["O", 0.0287, 0.9137, 0.7599], ["O", 0.9051, 0.0083, 0.3247], ["O", 0.3445, 0.0305, 0.0237], ["Si", 0.4862, 0.3858, 0.2863], ["Be", 0.9801, 0.1008, 0.384], ["O", 0.2074, 0.5483, 0.8372], ["O", 0.9756, 0.6248, 0.3402], ["O", 0.235, 0.5076, 0.5711], ["Si", 0.4538, 0.7976, 0.8746], ["O", 0.8003, 0.546, 0.7315], ["O", 0.7976, 0.8462, 0.4549], ["Be", 0.6333, 0.5885, 0.3653], ["O", 0.17, 0.1611, 0.5768], ["O", 0.5643, 0.5209, 0.8866], ["Be", 0.8108, 0.4887, 0.0967], ["Si", 0.5599, 0.9156, 0.2869], ["Be", 0.1562, 0.0978, 0.2549], ["Si", 0.61, 0.755, 0.0808], ["O", 0.8812, 0.6664, 0.5537], ["O", 0.4008, 0.1576, 0.8489], ["Si", 0.5102, 0.4557, 0.7818], ["O", 0.1143, 0.6684, 0.4707], ["Be", 0.5623, 0.1542, 0.222], ["Si", 0.0464, 0.9726, 0.0682], ["N", 0.4404, 0.4305, 0.1597], ["Be", 0.9544, 0.6553, 0.0629], ["O", 0.3994, 0.6428, 0.2025], ["O", 0.4822, 0.8869, 0.4004], ["Si", 0.3581, 0.0009, 0.1564], ["Be", 0.3447, 0.4555, 0.6289], ["Si", 0.0825, 0.5774, 0.8911], ["O", 0.2259, 0.2717, 0.7723], ["O", 0.3705, 0.319, 0.6213], ["Si", 0.8217, 0.2434, 0.4716], ["O", 0.4415, 0.9339, 0.8476], ["Be", 0.2761, 0.0986, 0.5253], ["O", 0.9024, 0.9695, 0.0918], ["O", 0.0918, 0.7068, 0.8274], ["O", 0.3251, 0.7434, 0.8564], ["Si", 0.6274, 0.1384, 0.5761], ["O", 0.347, 0.1747, 0.4402], ["Be", 0.9456, 0.3924, 0.5971], ["Si", 0.4217, 0.2799, 0.4992], ["Be", 0.1096, 0.6323, 0.337], ["Si", 0.8099, 0.9057, 0.3367], ["Si", 0.0919, 0.0186, 0.8148], ["O", 0.6156, 0.4024, 0.7034], ["Si", 0.4622, 0.7521, 0.4617], ["O", 0.6769, 0.1918, 0.6961], ["O", 0.4941, 0.0241, 0.2115], ["O", 0.7151, 0.8321, 0.0405], ["O", 0.6764, 0.1881, 0.1914], ["O", 0.2652, 0.3107, 0.2498], ["O", 0.2208, 0.4719, 0.0969], ["O", 0.8978, 0.1947, 0.2101], ["Be", 0.1956, 0.8063, 0.1723], ["Si", 0.3522, 0.0336, 0.8841], ["O", 0.2406, 0.7105, 0.6544], ["N", 0.5566, 0.7975, 0.2092], ["O", 0.9533, 0.2019, 0.4672], ["O", 0.3337, 0.9905, 0.5757], ["Be", 0.5797, 0.7592, 0.6708], ["O", 0.8094, 0.3477, 0.8095], ["O", 0.1771, 0.6814, 0.2206], ["O", 0.5649, 0.6717, 0.4317], ["O", 0.4275, 0.5252, 0.6968], ["N", 0.4807, 0.7734, 0.0153], ["N", 0.3215, 0.8647, 0.184], ["O", 0.0549, 0.3356, 0.6456], ["O", 0.8733, 0.5941, 0.1512], ["O", 0.0644, 0.0308, 0.9492], ["Si", 0.8167, 0.6736, 0.6766], ["O", 0.6205, 0.6131, 0.0907], ["Si", 0.8437, 0.8404, 0.0929], ["O", 0.6971, 0.7193, 0.6205], ["Be", 0.5061, 0.5498, 0.1752], ["Be", 0.9904, 0.7981, 0.7904], ["O", 0.5821, 0.4881, 0.2965], ["O", 0.7806, 0.5161, 0.9635], ["O", 0.7587, 0.6294, 0.3629], ["Be", 0.9838, 0.6101, 0.4866], ["O", 0.5524, 0.7512, 0.7957], ["O", 0.7833, 0.3812, 0.1483], ["O", 0.1103, 0.1172, 0.372], ["O", 0.5516, 0.2403, 0.5158], ["O", 0.8772, 0.7456, 0.7713], ["Si", 0.2364, 0.6459, 0.53], ["Be", 0.3483, 0.1966, 0.3003], ["Be", 0.7698, 0.7254, 0.4919], ["O", 0.1088, 0.8581, 0.0964], ["Si", 0.8407, 0.4787, 0.8435], ["O", 0.1594, 0.3402, 0.4457], ["Be", 0.1661, 0.5816, 0.1233], ["Be", 0.4655, 0.9434, 0.5548], ["Be", 0.2843, 0.9635, 0.6869], ["O", 0.0447, 0.1368, 0.7586], ["O", 0.7429, 0.1346, 0.4989], ["N", 0.2361, 0.0016, 0.8019], ["Si", 0.7836, 0.2675, 0.2222], ["Be", 0.6469, 0.5476, 0.9742], ["O", 0.7787, 0.3076, 0.36], ["N", 0.3981, 0.3925, 0.4087], ["Be", 0.1051, 0.2138, 0.4646], ["N", 0.8438, 0.8023, 0.2341], ["Si", 0.7241, 0.3203, 0.7034], ["Si", 0.4223, 0.7703, 0.151], ["Si", 0.8599, 0.6612, 0.2756], ["O", 0.9996, 0.4854, 0.5284], ["Be", 0.3539, 0.271, 0.7536], ["Si", 0.3138, 0.377, 0.1218], ["O", 0.3283, 0.2761, 0.0337], ["O", 0.4808, 0.8081, 0.5894], ["Si", 0.2555, 0.3967, 0.3638], ["Si", 0.1263, 0.2268, 0.6951], ["O", 0.4312, 0.3532, 0.8339], ["O", 0.8171, 0.3329, 0.588], ["O", 0.4804, 0.2402, 0.277]]}, "structure_after_r2scan": {"lattice_angstrom": [[11.674, -0.221, 0.185], [-0.221, 11.784, 0.107], [0.185, 0.107, 11.698]], "sites_fractional": [["O", 0.6919, 0.9623, 0.2959], ["Be", 0.9378, 0.0717, 0.2078], ["Be", 0.3996, 0.2718, 0.9243], ["O", 0.0685, 0.5909, 0.0321], ["O", 0.5485, 0.0214, 0.5837], ["O", 0.2938, 0.0965, 0.2352], ["O", 0.9242, 0.7583, 0.002], ["O", 0.2183, 0.5224, 0.3263], ["Be", 0.3012, 0.6358, 0.297], ["O", 0.0746, 0.0516, 0.1866], ["Be", 0.1165, 0.4245, 0.5506], ["O", 0.9756, 0.4838, 0.8645], ["N", 0.3322, 0.6925, 0.426], ["Si", 0.222, 0.683, 0.7853], ["O", 0.0093, 0.9131, 0.8331], ["O", 0.9076, 0.0052, 0.3305], ["O", 0.3532, 0.0375, 0.0201], ["Si", 0.4975, 0.3906, 0.293], ["Be", 0.9867, 0.0817, 0.4039], ["O", 0.207, 0.5491, 0.835], ["O", 0.9744, 0.6216, 0.3371], ["O", 0.2335, 0.5085, 0.5691], ["Si", 0.4498, 0.8094, 0.8633], ["O", 0.8104, 0.5397, 0.7303], ["O", 0.7921, 0.84, 0.4529], ["Be", 0.6363, 0.5739, 0.3742], ["O", 0.1686, 0.1596, 0.5861], ["O", 0.568, 0.531, 0.8718], ["Be", 0.808, 0.4875, 0.0949], ["Si", 0.5622, 0.9204, 0.2783], ["Be", 0.1635, 0.0891, 0.2687], ["Si", 0.608, 0.7669, 0.0669], ["O", 0.8878, 0.6706, 0.5569], ["O", 0.3965, 0.1671, 0.8423], ["Si", 0.5118, 0.4623, 0.7707], ["O", 0.1132, 0.6666, 0.4666], ["Be", 0.5649, 0.1617, 0.2242], ["Si", 0.0582, 0.9789, 0.072], ["N", 0.4511, 0.444, 0.1697], ["Be", 0.9562, 0.6518, 0.064], ["O", 0.3903, 0.653, 0.1849], ["O", 0.4831, 0.8863, 0.3931], ["Si", 0.3619, 0.0088, 0.1541], ["Be", 0.3473, 0.4595, 0.6187], ["Si", 0.0811, 0.5681, 0.8942], ["O", 0.2157, 0.2727, 0.782], ["O", 0.3628, 0.3218, 0.6223], ["Si", 0.8276, 0.2366, 0.4739], ["O", 0.4382, 0.945, 0.8342], ["Be", 0.265, 0.0927, 0.5196], ["O", 0.9132, 0.9675, 0.0862], ["O", 0.0833, 0.6997, 0.8339], ["O", 0.3188, 0.7518, 0.8504], ["Si", 0.6171, 0.1374, 0.576], ["O", 0.3422, 0.1764, 0.4401], ["Be", 0.9435, 0.3893, 0.6039], ["Si", 0.4163, 0.281, 0.5011], ["Be", 0.1076, 0.6315, 0.3336], ["Si", 0.8094, 0.9007, 0.334], ["Si", 0.0887, 0.0235, 0.8373], ["O", 0.6165, 0.4024, 0.6963], ["Si", 0.4633, 0.7486, 0.451], ["O", 0.664, 0.1884, 0.6972], ["O", 0.4985, 0.031, 0.2087], ["O", 0.7248, 0.835, 0.0303], ["O", 0.6854, 0.1865, 0.204], ["O", 0.2684, 0.3139, 0.2499], ["O", 0.2364, 0.4765, 0.0917], ["O", 0.9095, 0.1915, 0.198], ["Be", 0.1936, 0.8075, 0.1659], ["Si", 0.3495, 0.04, 0.8788], ["O", 0.2337, 0.7111, 0.6509], ["N", 0.5542, 0.8079, 0.1957], ["O", 0.9559, 0.1865, 0.4777], ["O", 0.3223, 0.9827, 0.5677], ["Be", 0.578, 0.7535, 0.6615], ["O", 0.7979, 0.3416, 0.8129], ["O", 0.1744, 0.6815, 0.2153], ["O", 0.5587, 0.6656, 0.4128], ["O", 0.4358, 0.5295, 0.6806], ["N", 0.4799, 0.7895, 0.0035], ["N", 0.3191, 0.8724, 0.182], ["O", 0.0504, 0.3304, 0.6494], ["O", 0.8647, 0.5954, 0.1512], ["O", 0.094, 0.0644, 0.9699], ["Si", 0.8172, 0.6718, 0.6799], ["O", 0.6082, 0.6237, 0.0761], ["Si", 0.8513, 0.8393, 0.0864], ["O", 0.6958, 0.7043, 0.6193], ["Be", 0.4868, 0.571, 0.1419], ["Be", 0.9646, 0.7928, 0.8467], ["O", 0.6117, 0.4554, 0.3295], ["O", 0.7743, 0.5146, 0.9633], ["O", 0.7613, 0.6269, 0.3735], ["Be", 0.984, 0.6073, 0.4887], ["O", 0.5495, 0.762, 0.7865], ["O", 0.7988, 0.3753, 0.1429], ["O", 0.1192, 0.1031, 0.3899], ["O", 0.5445, 0.2394, 0.5174], ["O", 0.8644, 0.7457, 0.7792], ["Si", 0.2337, 0.6467, 0.5267], ["Be", 0.3508, 0.2022, 0.2998], ["Be", 0.7736, 0.7166, 0.492], ["O", 0.1122, 0.8588, 0.0857], ["Si", 0.8376, 0.471, 0.8453], ["O", 0.1561, 0.3376, 0.4473], ["Be", 0.1697, 0.5771, 0.1226], ["Be", 0.457, 0.937, 0.5477], ["Be", 0.2779, 0.9673, 0.6859], ["O", 0.0355, 0.1283, 0.7655], ["O", 0.7349, 0.134, 0.4974], ["N", 0.2305, 0.0027, 0.8034], ["Si", 0.7988, 0.2641, 0.2219], ["Be", 0.6448, 0.5547, 0.9645], ["O", 0.8062, 0.3043, 0.3587], ["N", 0.3962, 0.3945, 0.4104], ["Be", 0.1049, 0.2094, 0.4742], ["N", 0.8466, 0.7996, 0.2298], ["Si", 0.7182, 0.3156, 0.7032], ["Si", 0.4191, 0.7841, 0.1406], ["Si", 0.8592, 0.6592, 0.2771], ["O", 0.999, 0.4832, 0.5323], ["Be", 0.3444, 0.2778, 0.7559], ["Si", 0.3257, 0.383, 0.1252], ["O", 0.3491, 0.2821, 0.0408], ["O", 0.4816, 0.8003, 0.5795], ["Si", 0.2558, 0.3976, 0.3641], ["Si", 0.1199, 0.2239, 0.7029], ["O", 0.4258, 0.3641, 0.8303], ["O", 0.8178, 0.3254, 0.5896], ["O", 0.4821, 0.2468, 0.274]]}, "run_times": ["r²SCAN and HSE06 on the channel's crystal in our DFT code (8 atoms): 26 s on 16 vCPUs (Intel Xeon).", "melt, quench and vibrations of the glass with PET-MAD, 6 runs (131 atoms): 1,897 to 3,023 s each on 4 vCPUs (AMD EPYC, Intel Xeon).", "r²SCAN relaxation of the glass in our DFT code, 6 runs (131 atoms): 101 to 487 s each on 16 vCPUs (AMD EPYC, Intel Xeon).", "levels of the glass in our DFT code, once with HSE06 and twice with dielectric-dependent PBE0, 6 runs (131 atoms): 268 to 465 s each on 16 vCPUs (AMD EPYC, Intel Xeon).", "melt and quench of the insulator on the channel with PET-MAD, 10 runs (249 atoms): 627 to 3,431 s each on 16 vCPUs (AMD EPYC, Intel Xeon).", "r²SCAN relaxation of the stack in our DFT code, 10 runs (249 atoms): 78 to 271 s each on 16 vCPUs (AMD EPYC, Intel Xeon)."]}